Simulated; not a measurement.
{"material": "amorphous SiO₂/largely crystalline HfO₂ with an oxide layer of 75% Ca and 25% Sn", "family": "dipole layers between amorphous silica and largely crystalline hafnia", "design": {"dopant": "Sn", "codopant": "Ca", "share": 75}, "added_cations_1e14_per_cm2": {"Ca": 5.44, "Sn": 1.81}, "method": "Learned potentials made this structure. NEP89 quenched the two films, and PET-MAD relaxed them, and then, with every mass set to 25 u, melted the middle of the stack at 5000 K, held it at 3200 K for 4.5 ps, cooled it to 1400 K in 9 ps and then to 100 K, and relaxed it. r²SCAN at 500 eV (PAW, Γ point, dipole correction) then relaxed it for up to 12 steps, towards 0.12 eV/Å. Atoms tagged 0 stayed where the potentials put them, and those tagged 2 moved as one body. The undoped stacks' and crystalline oxides' values were calculated beforehand in the DFT code, with the same PAW files. A threshold shift is the vacuum step of a blank, which is the same stack with a layer of HfO₂, less this stack's.", "check_against_measurements": "This method missed its check: for six elements, differences between mean shifts were 0.32 V off, where 0.25 was allowed and predicting no change gives 0.44. That supports a large change's direction, and not its size. The other quantities are unchecked. No measured shift was compared for Ca. No measured shift was compared for Sn.", "limits": "There is no silicon channel, gate metal or fixed charge, and the layer was put at the interface by hand. The potentials have no explicit long-range electrostatics. PET-MAD's energies favour large dipoles more than r²SCAN's do, so it probably exaggerates differences between layers. The slab's free faces can set its gap. The melt's height is fixed by an assumed volume for each oxide, which the added thickness mostly repeats.", "note": "This is one small glass. Its step scatters from glass to glass by 0.6 to 1.2 V, depending on the layer, so only the mean of many is a prediction. A state's shares are as the DFT code divides it among the atoms, and another division would give other shares.", "zero_of_the_shifts": "The blank only adds HfO₂ to HfO₂, which should shift nothing, yet its vacuum step lies 0.26 ± 0.05 V from that of the stack with no layer, for an unknown cause. So the zero of these shifts is unsure by about that much, and those from the blank were mostly more negative than the measured ones.", "threshold_shift_of_all_cells_V": {"mean": -0.666, "standard_error": 0.08, "cells": 123, "mean_from_the_stack_with_no_layer": -0.394}, "left_out_of_the_mean_because": "the gap was under 0.2 eV", "r2SCAN": {"vacuum_step_hafnia_less_silica_eV": -0.566, "slab_gap_eV": 0.05, "highest_filled_state_shares": {"O": 0.67, "Si": 0.02, "Hf": 0.01, "Ca": 0.01, "Sn": 0.29}, "lowest_empty_state_shares": {"O": 0.94, "Si": 0.0, "Hf": 0.03, "Ca": 0.01, "Sn": 0.02}, "threshold_shift_V": -1.329, "largest_force_left_eV_per_angstrom": 0.064, "dopants": {"Ca": {"effective_coordination_number": 5.49, "oxygen_bond_angstrom": 2.389, "share_of_its_oxygens_on_Si": 0.48, "share_of_its_oxygens_on_Hf": 0.48}, "Sn": {"effective_coordination_number": 3.78, "oxygen_bond_angstrom": 2.078, "share_of_its_oxygens_on_Si": 0.86, "share_of_its_oxygens_on_Hf": 0.0}}, "Si_O_Si_bridges": 41, "oxygens_on_one_Si": 14, "O_O_bonds": 0}, "structure_from_the_learned_potentials": {"cell_angstrom": [10.5, 10.5, 29.0], "elements": "O O O O Si Si O Si Si Si Si O O Si O O O O Si O O O Si O O O Si Si O Si Si Si Si O O O O Si O O O Si O Si O O O O Si O O O O O O Si Si O Si O O O O O Si O O O O Si O O Hf O O O O O O O O O O O O O O Hf O Hf O Hf O O Hf O O O O O Hf Hf O Hf O O O O O Hf O Hf Hf Hf O Hf O Hf O Hf O O O O O O Hf Hf Hf O Hf O O O Hf Hf Hf O O O O Hf Hf O O Ca Ca O Sn Sn O O O Ca O Ca Ca Ca O O O O", "tags": "111001101011111101001001001001000101011101111011100000110100111010100101112111121122211222112212121121212222222112221212121211122212112121121112111111111111111111", "positions_angstrom": [[0.536, 4.579, 13.598], [8.791, 5.641, 12.484], [2.192, 8.644, 10.866], [1.158, 9.436, 7.406], [10.282, 9.322, 8.213], [7.638, 10.305, 12.879], [2.764, 7.189, 13.077], [3.871, 9.848, 6.721], [0.712, 3.296, 12.56], [7.702, 5.45, 6.672], [3.679, 0.294, 9.583], [3.92, 6.755, 10.832], [1.286, 6.266, 10.91], [5.586, 3.034, 13.483], [1.701, 10.496, 14.876], [7.939, 0.94, 11.731], [6.388, 6.367, 6.473], [1.617, 2.177, 13.28], [8.786, 3.986, 9.065], [4.925, 8.612, 6.551], [10.218, 4.657, 9.406], [4.45, 1.598, 9.042], [5.206, 7.167, 7.234], [0.852, 10.394, 12.279], [5.641, 7.363, 8.799], [8.546, 9.056, 5.633], [2.498, 7.199, 11.518], [4.771, 2.083, 7.529], [7.656, 3.997, 5.938], [1.188, 4.892, 10.061], [1.164, 9.407, 5.795], [3.706, 4.853, 8.129], [9.131, 0.048, 6.036], [4.878, 4.931, 9.272], [3.899, 6.18, 7.193], [8.087, 3.354, 10.392], [9.299, 10.493, 7.665], [8.191, 2.58, 11.853], [8.528, 0.035, 14.212], [7.17, 3.143, 12.964], [9.624, 7.906, 7.752], [1.251, 9.932, 10.787], [10.271, 8.963, 15.935], [1.869, 0.563, 13.414], [4.635, 10.293, 10.792], [0.422, 7.996, 5.387], [1.423, 3.714, 11.153], [6.4, 6.365, 11.151], [5.266, 6.342, 10.024], [3.931, 3.467, 7.297], [6.352, 2.299, 7.397], [4.395, 0.877, 6.486], [0.125, 0.099, 5.329], [2.744, 9.601, 5.536], [1.712, 2.715, 16.215], [4.781, 0.482, 12.264], [9.46, 7.758, 6.117], [3.418, 0.183, 13.066], [7.792, 2.586, 6.743], [8.871, 6.288, 5.896], [9.364, 5.555, 15.223], [2.183, 0.608, 10.134], [9.739, 2.714, 12.296], [8.246, 1.367, 5.754], [5.585, 7.892, 16.034], [8.867, 2.793, 7.954], [4.816, 4.43, 13.507], [2.251, 5.004, 8.828], [7.91, 5.144, 8.278], [9.823, 5.798, 13.709], [3.472, 9.816, 8.309], [0.002, 9.563, 9.797], [1.922, 2.461, 18.238], [5.716, 6.034, 19.774], [1.486, 9.479, 23.668], [0.725, 7.804, 18.086], [3.197, 4.202, 18.041], [5.712, 2.48, 19.423], [8.379, 5.986, 20.073], [6.728, 5.981, 23.671], [3.176, 9.477, 20.032], [3.151, 7.811, 18.044], [1.8, 7.729, 21.851], [9.544, 9.484, 23.618], [9.54, 5.988, 23.626], [5.87, 0.453, 17.645], [8.449, 4.468, 18.041], [5.581, 0.732, 23.239], [4.331, 4.239, 21.658], [8.173, 5.985, 22.149], [5.724, 9.431, 19.683], [4.517, 7.723, 19.514], [4.33, 0.732, 21.653], [7.056, 4.234, 21.855], [7.167, 5.96, 18.357], [7.055, 0.733, 21.855], [3.176, 6.024, 19.966], [4.286, 5.991, 23.616], [5.814, 7.703, 17.704], [5.81, 4.535, 17.695], [5.585, 4.233, 23.243], [4.69, 0.775, 19.405], [7.055, 7.733, 21.857], [4.644, 4.189, 19.441], [1.804, 0.732, 21.851], [9.583, 0.733, 21.665], [9.542, 2.483, 23.62], [6.729, 9.483, 23.671], [1.801, 4.235, 21.845], [2.918, 9.481, 22.135], [4.288, 9.484, 23.608], [9.731, 0.779, 19.518], [1.84, 9.48, 18.516], [0.338, 0.731, 23.246], [9.582, 4.235, 21.666], [5.58, 7.732, 23.244], [0.462, 2.485, 19.683], [0.339, 4.232, 23.247], [0.609, 4.276, 17.977], [0.336, 7.73, 23.249], [0.385, 5.967, 19.746], [1.485, 5.978, 23.669], [0.408, 9.504, 19.92], [1.485, 2.485, 23.662], [9.36, 2.784, 16.071], [3.218, 2.448, 19.971], [0.236, 4.122, 15.995], [2.921, 5.983, 22.138], [8.171, 9.483, 22.147], [4.288, 2.484, 23.607], [9.721, 4.195, 19.554], [6.729, 2.483, 23.667], [8.555, 0.491, 17.872], [3.221, 0.705, 17.966], [8.173, 2.483, 22.146], [9.791, 7.715, 19.553], [2.92, 2.484, 22.133], [8.376, 9.516, 20.0], [8.49, 2.455, 20.016], [9.583, 7.73, 21.665], [1.844, 5.823, 16.213], [1.874, 6.048, 18.243], [7.215, 9.492, 18.232], [4.33, 7.731, 21.655], [7.095, 8.591, 15.74], [4.226, 4.534, 15.872], [5.043, 6.53, 13.15], [5.438, 6.454, 15.354], [8.402, 7.129, 11.12], [8.875, 8.525, 14.717], [8.346, 7.688, 18.121], [10.316, 7.369, 13.677], [7.984, 8.674, 12.67], [7.292, 2.533, 17.448], [6.005, 10.275, 13.06], [4.259, 0.544, 15.833], [10.226, 0.75, 15.926], [1.789, 7.922, 15.096], [0.731, 0.654, 18.002], [5.392, 2.398, 14.974], [4.375, 8.852, 15.626], [4.984, 2.069, 12.261]]}, "structure_after_r2SCAN": {"cell_angstrom": [10.5, 10.5, 29.0], "elements": "O O O O Si Si O Si Si Si Si O O Si O O O O Si O O O Si O O O Si Si O Si Si Si Si O O O O Si O O O Si O Si O O O O Si O O O O O O Si Si O Si O O O O O Si O O O O Si O O Hf O O O O O O O O O O O O O O Hf O Hf O Hf O O Hf O O O O O Hf Hf O Hf O O O O O Hf O Hf Hf Hf O Hf O Hf O Hf O O O O O O Hf Hf Hf O Hf O O O Hf Hf Hf O O O O Hf Hf O O Ca Ca O Sn Sn O O O Ca O Ca Ca Ca O O O O", "tags": "111001101011111101001001001001000101011101111011100000110100111010100101112111121122211222112212121121212222222112221212121211122212112121121112111111111111111111", "positions_angstrom": [[0.553, 4.6, 13.439], [8.811, 5.65, 12.313], [2.193, 8.629, 10.8], [1.158, 9.436, 7.406], [10.282, 9.322, 8.213], [7.63, 10.304, 12.769], [2.759, 7.193, 13.021], [3.871, 9.848, 6.721], [0.712, 3.266, 12.457], [7.702, 5.45, 6.672], [3.673, 0.298, 9.569], [3.9, 6.728, 10.795], [1.264, 6.245, 10.901], [5.597, 3.056, 13.374], [1.686, 10.478, 14.832], [7.923, 0.937, 11.628], [6.388, 6.367, 6.473], [1.597, 2.162, 13.217], [8.786, 3.986, 9.065], [4.925, 8.612, 6.551], [10.208, 4.662, 9.405], [4.45, 1.598, 9.042], [5.206, 7.167, 7.234], [0.869, 10.353, 12.259], [5.641, 7.363, 8.799], [8.546, 9.056, 5.633], [2.479, 7.191, 11.463], [4.771, 2.083, 7.529], [7.656, 3.997, 5.938], [1.183, 4.884, 10.032], [1.164, 9.407, 5.795], [3.706, 4.853, 8.129], [9.131, 0.048, 6.036], [4.886, 4.915, 9.262], [3.899, 6.18, 7.193], [8.049, 3.37, 10.365], [9.299, 10.493, 7.665], [8.185, 2.568, 11.786], [8.56, 0.012, 14.08], [7.189, 3.14, 12.912], [9.624, 7.906, 7.752], [1.257, 9.921, 10.752], [10.232, 8.941, 15.805], [1.871, 0.558, 13.373], [4.617, 10.268, 10.779], [0.422, 7.996, 5.387], [1.444, 3.666, 11.07], [6.388, 6.373, 11.122], [5.252, 6.33, 9.996], [3.931, 3.467, 7.297], [6.352, 2.299, 7.397], [4.395, 0.877, 6.486], [0.125, 0.099, 5.329], [2.744, 9.601, 5.536], [1.793, 2.8, 15.993], [4.785, 0.502, 12.218], [9.46, 7.758, 6.117], [3.442, 0.234, 13.073], [7.792, 2.586, 6.743], [8.871, 6.288, 5.896], [9.38, 5.589, 15.039], [2.176, 0.613, 10.121], [9.737, 2.689, 12.217], [8.246, 1.367, 5.754], [5.609, 7.891, 15.85], [8.867, 2.793, 7.954], [4.805, 4.438, 13.38], [2.251, 5.004, 8.828], [7.91, 5.144, 8.278], [9.847, 5.824, 13.518], [3.472, 9.816, 8.309], [-0.012, 9.564, 9.8], [1.947, 2.496, 18.032], [5.767, 6.084, 19.551], [1.524, 9.525, 23.426], [0.741, 7.854, 17.802], [3.22, 4.263, 17.831], [5.716, 2.51, 19.284], [8.43, 6.014, 19.805], [6.766, 6.027, 23.429], [3.229, 9.54, 19.769], [3.165, 7.843, 17.822], [1.838, 7.775, 21.61], [9.582, 9.53, 23.377], [9.578, 6.034, 23.384], [5.884, 0.492, 17.439], [8.478, 4.496, 17.774], [5.619, 0.777, 22.998], [4.369, 4.284, 21.416], [8.211, 6.03, 21.907], [5.776, 9.465, 19.474], [4.557, 7.769, 19.304], [4.368, 0.777, 21.412], [7.094, 4.279, 21.614], [7.197, 6.0, 18.126], [7.093, 0.778, 21.613], [3.229, 6.06, 19.72], [4.324, 6.037, 23.375], [5.828, 7.749, 17.512], [5.844, 4.532, 17.515], [5.623, 4.279, 23.001], [4.707, 0.776, 19.194], [7.093, 7.779, 21.616], [4.67, 4.257, 19.242], [1.842, 0.777, 21.609], [9.621, 0.779, 21.423], [9.58, 2.528, 23.378], [6.767, 9.529, 23.429], [1.839, 4.281, 21.604], [2.956, 9.526, 21.893], [4.326, 9.53, 23.366], [9.766, 0.798, 19.282], [1.882, 9.541, 18.266], [0.376, 0.777, 23.004], [9.62, 4.281, 21.424], [5.618, 7.778, 23.002], [0.483, 2.526, 19.494], [0.377, 4.278, 23.005], [0.646, 4.308, 17.774], [0.374, 7.776, 23.008], [0.44, 6.039, 19.507], [1.523, 6.024, 23.428], [0.46, 9.539, 19.659], [1.523, 2.531, 23.421], [9.466, 2.841, 15.829], [3.246, 2.491, 19.716], [0.358, 4.225, 15.781], [2.959, 6.028, 21.896], [8.209, 9.529, 21.906], [4.326, 2.529, 23.366], [9.745, 4.263, 19.317], [6.767, 2.528, 23.425], [8.572, 0.535, 17.625], [3.239, 0.745, 17.734], [8.211, 2.528, 21.904], [9.82, 7.768, 19.31], [2.958, 2.53, 21.891], [8.432, 9.564, 19.741], [8.516, 2.51, 19.722], [9.621, 7.776, 21.423], [1.838, 5.845, 15.996], [1.92, 6.076, 18.044], [7.241, 9.531, 18.016], [4.368, 7.777, 21.414], [7.11, 8.59, 15.549], [4.276, 4.513, 15.71], [5.014, 6.554, 13.057], [5.51, 6.423, 15.235], [8.347, 7.138, 10.977], [8.86, 8.488, 14.536], [8.368, 7.726, 17.881], [10.319, 7.401, 13.502], [7.946, 8.671, 12.54], [7.28, 2.561, 17.198], [6.012, 10.313, 13.028], [4.306, 0.534, 15.641], [10.144, 0.741, 15.754], [1.826, 7.963, 14.972], [0.744, 0.717, 17.768], [5.425, 2.434, 14.874], [4.393, 8.821, 15.409], [4.996, 2.085, 12.164]]}, "run_times": ["melt and quench of 2 cells with the learned potential PET-MAD, 64 runs (162 atoms): 1,901 to 6,134 s each on 4 vCPUs (AMD EPYC, Intel Xeon).", "r²SCAN relaxation, 128 runs (162 atoms): 123 to 1,045 s each on 16 vCPUs (AMD EPYC, Intel Xeon).", "HSE06 single point, 4 runs (162 atoms): 644 to 1,051 s each on 16 vCPUs (Intel Xeon)."]}